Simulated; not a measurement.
{"formula": "NaAlO2", "space_group": "P4_12_12", "property": "orbital make-up of the electronic states", "method": {"name": "r²SCAN, with Löwdin's projections of the states", "program": "our DFT code", "known_error": "In our tests on 61 crystals, our DFT code and VASP agreed within 0.05 eV on a centre and 1 point on a share nine times in ten, but another choice of orbitals often changes a share by 10 to 60% of itself, and typically moves a centre by 0.1 eV, or by 0.3 for an early metal's d and 0.7 for a metal's p."}, "notes": ["Our DFT code projects the states on free atoms' orbitals, made orthogonal by Löwdin's method, and our own script averages over energy, so counts and shares are approximate.", "A shell's centre is the mean energy of the middle 80% of its filled states, over all its element's atoms, and its marks are the means around their 10% and 90% points. Its count includes its share of the bonds, so a formally empty shell has one too.", "What a shell has below the lowest energy that is counted, as in the 2s bands of N, O and F, is left out, so its count can be short.", "Energies are from the valence-band top, and states are counted down to −12 eV. A shell may have gaps between its marks, so its centre is a mean and needn't be a level. Weight in a distant band can pull a mark far out, and the centre too.", "The shares of the highest filled and the lowest empty state are means over any states that are degenerate with them. Those within 0.3 eV can differ, since a flatter band nearby can outweigh that state.", "The remaining notes are on the crystal's structure and ground state.", "The gap in r²SCAN is typically 20 to 30% too narrow, by our tests."], "caution": "Some of these results are doubtful; see the notes after them.", "values": {"filled_shells": {"Al 3p": {"electrons_per_atom": 0.7, "centre_eV": -2.8, "lower_mark_eV": -3.9, "upper_mark_eV": -1.4}, "O 2p": {"electrons_per_atom": 5.3, "centre_eV": -1.79, "lower_mark_eV": -4.0, "upper_mark_eV": -0.5}}, "shares_within_0.3_eV_of_the_valence_band_top_percent": {"O 2p": 98, "Al 3p": 1, "the rest": 2}, "shares_within_0.3_eV_of_the_conduction_band_bottom_percent": {"O 2p": 2, "Al 3p": 1, "the rest": 96}, "shares_of_the_highest_filled_state_percent": {"O 2p": 99, "the rest": 1}, "shares_of_the_lowest_empty_state_percent": {"the rest": 100}}, "structure": {"cell": {"a": 5.308, "c": 7.055}, "sites": [["Na", "4a", 0.2069, 0.2069, 0], ["Al", "4a", 0.8092, 0.8092, 0], ["O", "8b", 0.1336, 0.7702, 0.9523]], "relaxed_in": "r²SCAN", "starting_structure": "a calculated one from the Materials Cloud three-dimensional crystals database, as copied in the data set Massive Atomic Diversity"}, "ground_state": {"method": "r²SCAN", "program": "our DFT code", "energy_above_hull_meV_per_atom": 0, "magnetic_order": "none"}, "notes_on_the_results": {"notes": ["The rest of the states lies in shells that aren't named, such as most elements' outer s, or in no orbital, as between the atoms. At the conduction-band bottom it is so large that the named shells are a poor description. Most metals' empty p shells aren't projected on, so their neighbours' counts and shares take in part of that weight."]}, "run_times": {"this_property": ["Our DFT code, r²SCAN single point with density of states (16 atoms, 100 k-points, 968-point k-mesh for the density of states): 18 s on 16 vCPUs (AMD EPYC)."]}}